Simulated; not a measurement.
{"formula": "RbGe2N3", "space_group": "Cmc2_1", "property": "refractive index and optical absorption", "method": {"name": "r²SCAN by independent particles, moved to HSE06's gap, without excitons, local fields, phonons or spin–orbit coupling", "program": "dft", "known_error": "In our tests on 54 crystals with direct gaps over 1.2 eV, it missed the refractive index measured below the gap by 3% on average, while Abbe numbers were about a quarter too high, and absorption near the edge was often only half the measured."}, "notes": ["The onsets share the error of HSE06's gap. In our tests on 150 semiconductors to which it gave 1 to 4 eV, HSE06 missed the measured gap by 0.3 eV on average, and was up to about 1 eV too narrow in ionic ones.", "The remaining notes are on the crystal's structure and ground state.", "One of its competing phases is an azide, and r²SCAN makes azides too stable beside N₂. So an azide can seem stable though the real one would release energy by giving off N₂.", "The gap in r²SCAN is typically 20 to 30% too narrow, by our tests."], "values": {"refractive_index_at_long_wavelengths": 2.17, "electronic_permittivity": 4.73, "refractive_index_at_589_nm": 2.24, "refractive_index_at_589_nm_by_polarisation": {"along a": 2.31, "along b": 2.2, "along c": 2.21}, "birefringence_at_long_wavelengths": 0.098, "birefringence_at_589_nm": 0.109, "abbe_number": 23, "onset_of_direct_absorption_at_1_per_μm_eV": 3.33, "onset_above_band_gap_eV": 0.58, "onset_of_direct_absorption_at_10_per_μm_eV": 4.45, "direct_absorption_at_589_nm_per_μm": 0, "efficiency_of_an_ideal_solar_cell_0.5_μm_thick_by_direct_absorption_percent": 2.7}, "structure": {"cell": {"a": 10.056, "b": 6.013, "c": 5.324}, "sites": [["Rb", "4a", 0, 0.1508, 0], ["Ge", "8b", 0.1745, 0.3606, 0.4897], ["N", "4a", 0, 0.3215, 0.509], ["N", "8b", 0.2415, 0.3833, 0.1575]], "relaxed_in": "r²SCAN", "starting_structure": "a calculated one from the Alexandria database"}, "ground_state": {"method": "r²SCAN", "program": "dft", "energy_above_hull_meV_per_atom": 7, "magnetic_order": "none"}, "notes_on_the_results": {"notes": ["Every transition is moved up by 0.95 eV, which makes the least direct gap 2.75 eV, as in HSE06. That is also its band gap.", "The transition across r²SCAN's least direct gap, at Γ, is weak: its Kane energy 2|p|²/m is 0.20 eV, as a mean over polarisations (0.00 along a, 0.00 along b and 0.59 along c). The first transition at that point whose mean Kane energy is 1 eV or more lies 0.57 eV higher.", "Direct absorption that is under 1 per μm, but can still matter in a thick piece, begins at the least direct gap of 2.75 eV.", "Some polarisation reaches 1 per μm at 3.21 eV, and at 3.90 eV all of them do, a spread of 0.69 eV. By axis, it is first reached at 3.90 eV along a, 3.21 eV along b and 3.30 eV along c.", "Up to 10 eV, the mean ε₂, smoothed by 0.1 eV, has peaks of 4.0 at 5.6 eV and 6.7 at 9.5 eV.", "Sunlight (AM1.5G) offers 3.5 mA/cm² above the band gap of 2.75 eV, of which a film 500 nm thick on a mirror, with no reflection at its front, absorbs 1.2. With only the radiative loss of a perfect absorber with that gap, a film's efficiency would be 2.7%."]}, "run_times": {"this_property": ["HSE06 single point with band energies (12 atoms, 64 k-points, bands at 1 k-point): 19 s on 16 vCPUs (Intel Xeon).", "r²SCAN single point with independent-particle optics (12 atoms, 96 k-points, 24-point k-mesh for the optics, 88 bands, k·p interpolation between the k-points): 31 s on 4 vCPUs (Intel Xeon).", "r²SCAN single point with independent-particle optics (12 atoms, 96 k-points, 1 k-point for the optics, 18 empty bands): 13 s on 4 vCPUs (Intel Xeon).", "Together these used 8.0 vCPU-minutes."]}}